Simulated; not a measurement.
{"formula": "Fe4CoIr7", "space_group": "P-3m1", "property": "altermagnetism and spin splitting", "method": {"name": "r²SCAN", "program": "dft", "known_error": "Its classing of a given order agreed with a second analysis for all 137 antiferromagnets in our tests, so it is as sure as the calculated order and structure."}, "notes": ["These values belong to the calculated collinear order, which may well not be the real one, and another order would have others.", "The values leave out spin–orbit coupling.", "The remaining notes are on the crystal's structure and ground state.", "r²SCAN puts the magnetic metals Cr, Fe and Co too low in energy beside many of their compounds, so one that has been made can seem unstable, most of all where that element is among its competing phases.", "r²SCAN can give a metal moments that are too large, or that the real one lacks, and can choose the wrong order."], "caution": "The crystal's structure or ground state is in some doubt; see the notes after the results.", "structure": {"cell": {"a": 2.69, "c": 25.642}, "sites": [["Fe", "2d", "1/3", "2/3", 0.1638], ["Fe", "2d", "1/3", "2/3", 0.4174], ["Co", "1a", 0, 0, 0], ["Ir", "1b", 0, 0, 0.5], ["Ir", "2c", 0, 0, 0.2455], ["Ir", "2d", "1/3", "2/3", 0.6644], ["Ir", "2d", "1/3", "2/3", 0.9187]], "relaxed_in": "r²SCAN", "starting_structure": "a calculated one from the Alexandria database"}, "values": {"is_altermagnet": false, "largest_spin_moment_within_a_sphere_μB": 3.07}, "ground_state": {"method": "r²SCAN", "program": "dft", "energy_above_hull_meV_per_atom": 92, "magnetic_order": "antiferromagnetic", "kind_of_order_is_decided_in_this_method": false}, "notes_on_the_results": {"notes": ["In the calculated order, spins are parallel out to 2.69 Å, and opposed in all of the Co–Fe1 pairs at 4.48 Å and in all of the Fe2–Fe2 pairs at 4.51 Å. An element's sites are numbered as they come in the structure. The real crystal's pattern can be another.", "It isn't an altermagnet, since a translation takes one spin's atoms to the other's, which makes the two spins' bands the same at every k-point. None of the orders that were searched is one.", "The remaining notes are on the crystal's structure and ground state.", "The magnetic order is undecided, since the lowest states are too close to rank with confidence."]}}